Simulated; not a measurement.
{"formula": "SrNb2O6", "space_group": "P6_3/mcm", "property": "effective masses", "method": {"name": "r²SCAN without spin–orbit coupling or phonons, as the bare bands' conductivity masses, averaged over each edge's carriers at 300 K", "program": "The DFT code and BoltzTraP2 26.3.1"}, "notes": ["A carrier's mass is the harmonic mean over directions.", "The distance to the next band is the least at one k-point, among the states within 0.1 eV of the edge.", "The remaining notes are on the crystal's structure and ground state.", "In a wide-gap oxide of Ti, V, Nb, Ta, Mo or W, the gap in r²SCAN is typically 0 to 15% below the measured edge of absorption, by our tests."], "caution": "Some of these results are doubtful; see the notes after them.", "values": {"electron_mass_mₑ": 4.0, "electron_masses_by_direction_mₑ": {"in the ab plane": 4.0, "along c": 4.1}, "electron_density_of_states_mass_mₑ": 5.9, "effective_density_of_conduction_states_at_300_K_per_cm3": 3.6e+20, "conduction_bottom_at": "M", "distance_to_the_next_conduction_band_eV": 0.0, "hole_mass_mₑ": 3.1, "hole_masses_by_direction_mₑ": {"in the ab plane": 4.8, "along c": 1.8}, "hole_density_of_states_mass_mₑ": 5.5, "effective_density_of_valence_states_at_300_K_per_cm3": 3.2e+20, "valence_top_at": "Γ", "distance_to_the_next_valence_band_eV": 0.1}, "structure": {"cell": {"a": 5.301, "c": 10.715}, "sites": [["Sr", "2a", 0, 0, 0.25], ["Nb", "4d", "1/3", "2/3", 0], ["O", "12k", 0.3802, 0, 0.1023]], "relaxed_in": "r²SCAN", "starting_structure": "a calculated one from the Open Quantum Materials Database"}, "ground_state": {"method": "r²SCAN", "program": "dft", "energy_above_hull_meV_per_atom": 39, "magnetic_order": "none"}, "notes_on_the_results": {"notes": ["The remaining notes are on the crystal's structure and ground state.", "The crystal lies 39 meV per atom above another structure of this formula, a measured one (COD 1530911) in space group P2_1/c."], "on_the_method": {"known_error": "We have no test on bands as narrow as its electrons' and holes', whose masses depend strongly on the functional, and whose real carriers often hop as small polarons."}}, "run_times": {"this_property": ["r²SCAN single point with band energies (18 atoms, 75 k-points, bands at 30 k-points): 13 s on 4 vCPUs (AMD EPYC).", "r²SCAN single point with band energies, 4 runs (18 atoms, 75 k-points): from 10 s (bands at 146 k-points) to 20 s (bands at 320 k-points) on 16 vCPUs (AMD EPYC), summing to 55 s.", "BoltzTraP2, band interpolation and Boltzmann transport (18 atoms, 16 bands, 324 irreducible k-points): 8 s on 4 vCPUs (Intel Xeon).", "Together these used 16 vCPU-minutes."]}}